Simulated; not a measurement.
{"formula": "AgInGeS4", "space_group": "I-4", "property": "Seebeck coefficient against doping and temperature", "of": {"carriers": "holes"}, "method": {"name": "Boltzmann equation at a constant relaxation time, on r²SCAN's bands with spin–orbit coupling and without rVV10", "program": "The DFT code and BoltzTraP2 26.3.1", "known_error": "In our only tests with gaps over 1 eV in r²SCAN, on three oxides and TiCoSb, whose gaps reach 2.2 eV, it fell short of all 14 measured coefficients, typically by a third."}, "notes": ["BoltzTraP2 interpolated the bands from 237 k-points that symmetry leaves distinct, and misses further points near the edges by about 1 meV.", "Each mass is that of one parabolic band with as many holes and the same conductivity or Seebeck coefficient.", "The values without an axis are for grains of all orientations side by side.", "While one sign of carrier conducts, the coefficient depends on how the relaxation time changes with energy, and not on its length. The second set of values has scattering in proportion to the density of states, which in doped crystals missed measurements by more, nearly always falling short, and sometimes had the wrong sign.", "Doping only moves the Fermi level in the static crystal's bands, which is crude at 10²¹ per cm³. Phonon drag and polarons are left out, and whether the crystal can be so doped or so heated isn't calculated.", "The remaining notes are on the crystal's structure and ground state.", "r²SCAN+rVV10 puts Cu's and Ag's filled d levels too high, so such a compound's gap is typically 0.6 to 1.1 eV too narrow, and can close."], "caution": "Some of these results are doubtful; see the notes after them.", "structure": {"cell": {"a": 5.84, "c": 9.918}, "sites": [["Ag", "2a", 0, 0, 0], ["In", "2b", 0, 0, 0.5], ["Ge", "2c", 0, 0.5, 0.25], ["S", "8g", 0.232, 0.2601, 0.3579]], "relaxed_in": "r²SCAN+rVV10", "starting_structure": "a calculated one from the Alexandria database"}, "values": {"net_doping_per_cm3": [1e+18, 1e+19, 1e+20, 1e+21], "seebeck_coefficient_microvolt_per_K": {"300 K": [713, 515, 320, 148], "600 K": [794, 595, 397, 202], "900 K": [825, 627, 428, 230]}, "seebeck_coefficient_with_scattering_by_density_of_states_microvolt_per_K": {"300 K": [620, 422, 232, 84], "600 K": [740, 542, 346, 165], "900 K": [799, 600, 403, 212]}, "seebeck_coefficient_by_axis_microvolt_per_K": {"a": {"300 K": [724, 526, 332, 156], "600 K": [801, 602, 404, 208], "900 K": [831, 633, 435, 236]}, "c": {"300 K": [694, 496, 303, 134], "600 K": [780, 581, 384, 190], "900 K": [811, 613, 414, 216]}}, "conductivity_over_relaxation_time_1e18_per_ohm_m_s": {"300 K": [0.014, 0.14, 1.3, 11], "600 K": [0.0095, 0.095, 0.94, 8.7], "900 K": [0.0074, 0.074, 0.74, 6.9]}, "conductivity_over_relaxation_time_by_axis_1e18_per_ohm_m_s": {"a": {"300 K": [0.012, 0.12, 1.2, 11], "600 K": [0.0094, 0.094, 0.93, 8.7], "900 K": [0.0075, 0.075, 0.75, 7.1]}, "c": {"300 K": [0.016, 0.16, 1.5, 12], "600 K": [0.0097, 0.097, 0.96, 8.6], "900 K": [0.0071, 0.071, 0.71, 6.5]}}, "fermi_level_below_the_valence_band_top_eV": {"300 K": [-0.15, -0.09, -0.03, 0.05], "600 K": [-0.36, -0.24, -0.12, 0.01], "900 K": [-0.6, -0.42, -0.24, -0.05]}, "conductivity_mass_in_electron_masses": {"300 K": [2.1, 2.1, 2.1, 2.5], "600 K": [3.0, 3.0, 3.0, 3.3], "900 K": [3.8, 3.8, 3.8, 4.1]}, "seebeck_mass_in_electron_masses": {"300 K": [5.5, 5.5, 5.6, 6.0], "600 K": [5.1, 5.1, 5.1, 4.9], "900 K": [4.3, 4.3, 4.3, 4.1]}, "highest_power_factor_over_relaxation_time_1e10_W_per_m_K2_s": {"300 K": 25, "600 K": 35, "900 K": 37}, "doping_at_that_power_factor_per_cm3": {"300 K": 9e+20, "600 K": 1e+21, "900 K": 1e+21}, "seebeck_coefficient_at_that_power_factor_microvolt_per_K": {"300 K": 153, "600 K": 202, "900 K": 230}, "gap_of_these_bands_eV": 2.06}, "ground_state": {"method": "r²SCAN+rVV10", "program": "dft", "energy_above_hull_meV_per_atom": 4, "magnetic_order": "none"}, "notes_on_the_results": {"notes": ["The bands have a gap of 2.06 eV, against a gap of 2.06 eV without spin–orbit coupling.", "Within 0.3 eV of their top, the valence bands have maxima at the zone-boundary point k = (0.5, 0.5, 0) (2 valleys), at Γ (one valley, shared by 2 bands, 0.10 eV lower), at Γ (one valley, 0.23 eV lower), at the zone-boundary point k = (0.5, 0.5, 0) (2 valleys, 0.29 eV lower) and further off at other points. Here k is in the reciprocal axes of the conventional cell. Valleys with a barrier of under 15 meV between them count as one.", "The highest power factor is sought among the dopings of 10¹⁷ to 10²¹ per cm³ that give the coefficient the carriers' own sign, and leave the Fermi level within 0.5 eV of the gap. At 600 and 900 K it is still rising at one of those limits."]}, "run_times": {"this_property": ["r²SCAN single point, 2 runs (7 atoms): 7 s (4×4×4 k-mesh) and 19 s (245 k-points) on 4 vCPUs (AMD EPYC).", "r²SCAN single point with band energies, 3 runs (7 atoms, 4×4×4 k-mesh): from 7 s (bands at 18 k-points) to 15 s (bands at 15 k-points) on 4 vCPUs (AMD EPYC), summing to 35 s.", "r²SCAN+SOC single point with band energies, 3 runs (7 atoms, 4×4×4 k-mesh): from 11 s (bands at 39 k-points) to 33 s (bands at 209 k-points) on 16 vCPUs (AMD EPYC), summing to 56 s.", "BoltzTraP2, band interpolation and Boltzmann transport (7 atoms, 12 bands, 237 irreducible k-points): 9 s on 4 vCPUs (AMD EPYC).", "BoltzTraP2, band interpolation and search for valleys (7 atoms, 12 bands, 237 irreducible k-points): 2 s on 4 vCPUs (AMD EPYC).", "Together these used 20 vCPU-minutes."]}}